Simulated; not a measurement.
{"formula": "Li4Sc3USe8", "space_group": "R-3m", "property": "electric field gradients and quadrupole couplings", "method": {"name": "r²SCAN", "program": "dft", "known_error": "In our tests on 74 crystals, none a known magnet or with a U, 83 quadrupole couplings lay typically 10% from the measured ones, but small ones can be far off, and in four salts with nearly degenerate d orbitals Fe's Mössbauer splittings were mostly 1.6 to 3 times too large."}, "notes": ["The gradients are for atoms at rest. Vzz is the tensor's principal value of largest size. A coupling is the size of eQVzz/h, for the isotope's tabulated quadrupole moment Q (Stone, IAEA, INDC(NDS)-0833, 2021). A site's number counts its element's sites in the structure's order.", "Spin–orbit coupling is left out, which can move the gradients at and beside U. In our tests it moved some heavy elements' by next to nothing, and Bi's in Bi₂Se₃ by over half.", "The gradients are those of the magnetic state, whose order, uneven filling of the orbitals or slight distortion can give a site a gradient or an asymmetry that the structure's symmetry forbids. Where it makes a site's atoms differ, the largest is given. An NQR line leaves out the hyperfine field of that order, which would split it.", "The remaining notes are on the crystal's structure and ground state.", "A partly filled 5f shell has several states in r²SCAN, and a calculation can end in one that is up to 0.1 eV per atom above the lowest, with another gap and another ranking of the magnetic orders.", "The ground state's moments on uranium are the spins alone, without the orbital moments that spin–orbit coupling brings. The real moments on uranium, and their order, may be quite different, or they may vanish.", "r²SCAN puts the filled 5f levels of uranium too high and the empty ones too low, which can close a gap, and then makes its magnetic order unreliable.", "r²SCAN can give a metal moments that are too large, or that the real one lacks, and can choose the wrong order."], "caution": "Some of these results are doubtful; see the notes after them.", "values": {"sites": {"Li1": {"Vzz_1e21_V_per_m2": 0.0}, "Li2": {"Vzz_1e21_V_per_m2": 0.01}, "Sc": {"Vzz_1e21_V_per_m2": 0.44, "asymmetry": 0.97, "Vzz_axis": "towards a neighbouring Se", "isotope": "45Sc", "quadrupole_coupling_size_MHz": 2.34, "highest_NQR_line_MHz": 0.451}, "U": {"Vzz_1e21_V_per_m2": null}, "Se1": {"Vzz_1e21_V_per_m2": -1.13, "asymmetry": 0.0}, "Se2": {"Vzz_1e21_V_per_m2": -5.32, "asymmetry": 0.27}}}, "structure": {"cell": {"a": 7.87, "c": 19.321}, "sites": [["Li", "3a", 0, 0, 0], ["Li", "9e", 0.5, 0, 0], ["Sc", "9d", 0.5, 0, 0.5], ["U", "3b", 0, 0, 0.5], ["Se", "6c", 0, 0, 0.2462], ["Se", "18h", 0.1593, 0.8407, 0.0841]], "relaxed_in": "r²SCAN", "starting_structure": "a calculated one from the Alexandria database"}, "ground_state": {"method": "r²SCAN", "program": "dft", "energy_above_hull_meV_per_atom": 23, "magnetic_order": "ferromagnetic", "kind_of_order_is_decided_in_this_method": false}, "notes_on_the_results": {"notes": ["In 10²¹ V/m², Vzz comes out as +1.79 (asymmetry 0.00) at U. That isn't given as a value, since the f shell may be partly filled, and this calculation can't be relied on for which of its orbitals are filled.", "At Li1, Vzz is under 0.005 in size, and is counted as zero.", "At Li2, Se1 and Se2, a coarser mesh of k-points may change the gradient by up to a quarter, or by 0.04 × 10²¹ V/m² where it is small.", "At Li2 the asymmetry comes out as 0.61, and 7Li's coupling and highest NQR line as 0.013 and 0.007 MHz. Only Vzz is given as a value, and it shows only that the gradient is near zero, since in a metal so small a one may be mostly the k-mesh's noise.", "Where the asymmetry is near 1, Vzz's sign and axis say little.", "The remaining notes are on the crystal's structure and ground state.", "The magnetic order is undecided, since the lowest states are too close to rank with confidence.", "The ground state's bands, in r²SCAN, touch or overlap only slightly, and that functional can close a real gap."]}, "run_times": {"this_property": ["r²SCAN single point with electric field gradients, 2 runs (16 atoms, spin-polarised): 55 s (320 k-points) and 83 s (8×8×8 k-mesh) on 16 vCPUs (Intel Xeon)."]}}